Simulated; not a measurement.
{"formula": "GdCo2B2", "space_group": "I4/mmm", "property": "magnetic ground state among collinear orders", "method": {"name": "r²SCAN", "program": "dft", "known_error": "On compounds whose moments are Gd's in our tests, it told rightly whether a magnet has a net moment or is an antiferromagnet in 74 of 88, and gave a net moment to 14 of the 68 antiferromagnets. Its competing phases and elements may have used one too. Put on one zero, their energies agreed within 0.13 meV per atom in nine of ten, but about one magnetic run in fifty ended in another state."}, "notes": ["The moments are spins alone, and a site's is that within a sphere whose radius is about 0.4 of its atom's shortest bond.", "The polarisation is averaged over about 0.1 eV.", "r²SCAN can choose the wrong magnetic order in a metal."], "caution": "Some of these results are doubtful; see the notes after them.", "structure": {"cell": {"a": 3.54, "c": 9.572}, "sites": [["Gd", "2a", 0, 0, 0], ["Co", "4d", 0, 0.5, 0.25], ["B", "4e", 0, 0, 0.3421]], "relaxed_in": "r²SCAN", "starting_structure": "a calculated one from the Materials Project"}, "values": {"magnetic_order": "ferromagnetic", "kind_of_order_is_decided_in_this_method": false, "net_moment_μB_per_formula_unit": 7.05, "magnetisation_T": 1.37, "site_moments_μB": {"Gd": 7.06, "Co": -0.07}, "spin_polarisation_at_fermi_level_percent": 7, "list_of_orders": [{"order": "parallel spins", "energy_meV_per_magnetic_atom": 0}, {"order": "spins opposed in half of the Gd–Gd pairs at 3.54 Å and 1/4 at 5.40 Å", "energy_meV_per_magnetic_atom": 2.6}, {"order": "spins opposed in half of the Gd–Gd pairs at 3.54 Å and half at 5.40 Å", "energy_meV_per_magnetic_atom": 3.4}, {"order": "spins opposed in none of the Gd–Gd pairs at 3.54 Å and all at 5.40 Å", "energy_meV_per_magnetic_atom": 8.3}, {"order": "spins opposed in all of the Gd–Gd pairs at 3.54 Å and half at 5.40 Å", "energy_meV_per_magnetic_atom": 10.6}]}, "measured": ["Measured: ordered moment 6.8 μB (for Gd, 6 K, neutron powder diffraction).", "Measured: ordered moment 6.4 μB (for Gd, quoted from Felner).", "Measured: saturation moment per atom 1.28 μB.", "Measured: saturation moment per atom 1.4 μB (single crystal)."], "ground_state": {"method": "r²SCAN", "program": "dft", "energy_above_hull_meV_per_atom": 0}, "notes_on_the_results": {"notes": ["By their coarse meshes of k-points, the list's energies can be several meV off.", "Learned potentials relaxed some other structures of this formula and put them higher, and DFT didn't calculate them, so one may still be lower.", "The magnetic order is undecided, since the lowest states are too close to rank with confidence. One of them has opposed spins and no net moment, and the values are for another.", "This is the lowest state found from five collinear starts. The list's distances and energies, per Gd, are from rougher runs with fewer k-points, on the structure relaxed from parallel spins. With the two compared states relaxed and with the full k-points, the best other state of short period lies 3.8 meV per Gd higher. An order that turns over less often, as with two layers up and two down, lies closer to parallel spins, at +2.6 meV per Gd with the full k-points, but isn't counted as the best other state."]}}